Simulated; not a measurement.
{"formula": "La2EuPt3Pb3", "space_group": "Amm2", "property": "Bader charges", "method": {"name": "r²SCAN, with Bader's analysis of the density", "program": "our DFT code", "known_error": "In our tests on over 100 crystals, our DFT code's and VASP's mean charges of an element differed by 0.01 e in the median, and by about 0.3 e at most, in perchlorates, where our DFT code's match a calculation with all the electrons."}, "notes": ["Sites are numbered by element in the order of the structure's list, and are given only where an element's atoms differ by 0.05 e or more.", "A Bader charge is not an oxidation state: in a salt it's usually smaller, and in an alloy it also counts how the atoms share the space.", "Our own script averages the atoms' charges, and gives any maximum of the density on a bond between two like atoms of a non-metal or metalloid to those atoms.", "Electrons between the atoms, as in an electride, count as an atom's unless the density has a maximum there.", "The values leave out spin–orbit coupling.", "The remaining notes are on the crystal's structure and ground state.", "r²SCAN puts Eu's filled 4f levels too high, which narrows the gap of a compound of divalent Eu or closes it, and its volume can be 5% too small.", "r²SCAN can choose the wrong magnetic order in a metal."], "values": {"mean_charges_e": {"La": 1.53, "Eu": 1.33, "Pt": -1.37, "Pb": -0.09}, "charges_of_unlike_sites_e": {"Pt1": -1.17, "Pt2": -1.47}, "mean_basin_volumes_Å3": {"La": 21.8, "Eu": 19.9, "Pt": 27.1, "Pb": 25.9}}, "structure": {"cell": {"a": 4.194, "b": 13.59, "c": 7.812}, "sites": [["La", "4d", 0, 0.2065, 0], ["Eu", "2a", 0, 0, 0.384], ["Pt", "2a", 0, 0, 0.8008], ["Pt", "4e", 0.5, 0.1717, 0.2888], ["Pb", "2b", 0.5, 0, 0.0538], ["Pb", "4e", 0.5, 0.124, 0.6634]], "relaxed_in": "r²SCAN", "starting_structure": "a calculated one from the Open Quantum Materials Database"}, "ground_state": {"method": "r²SCAN", "program": "our DFT code", "energy_above_hull_meV_per_atom": 0, "magnetic_order": "antiferromagnetic"}, "run_times": {"this_property": ["Our DFT code, r²SCAN single point with Bader charges (18 atoms, 192 k-points, spin-polarised): 3.3 min on 16 vCPUs (Intel Xeon)."]}}